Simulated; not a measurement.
{"material": "amorphous SiO₂/largely crystalline HfO₂ with an oxide layer of Ho", "family": "dipole layers between amorphous silica and largely crystalline hafnia", "design": {"dopant": "Ho", "codopant": null, "share": 50}, "added_cations_1e14_per_cm2": {"Ho": 7.26}, "method": "Learned potentials made this structure. NEP89 quenched the two films, and PET-MAD relaxed them, and then, with every mass set to 25 u, melted the middle of the stack at 5000 K, held it at 3200 K for 4.5 ps, cooled it to 1400 K in 9 ps and then to 100 K, and relaxed it. r²SCAN in our DFT code at 500 eV (PAW, Γ point, dipole correction) then relaxed it for up to 12 steps, towards 0.12 eV/Å. Atoms tagged 0 stayed where the potentials put them, and those tagged 2 moved as one body. The undoped stacks' and crystalline oxides' values were calculated beforehand in our DFT code, with the same PAW files. A threshold shift is the vacuum step of a blank, which is the same stack with a layer of HfO₂, less this stack's. The learned potential is poor for open 4f shells, so it melted Y in place of Ho, and only the DFT relaxation tells the two apart. There Ho is trivalent, with its 4f electrons held in the core, so their levels are left out of the gap.", "check_against_measurements": "This method missed its check: for six elements, differences between mean shifts were 0.32 V off, where 0.25 was allowed and predicting no change gives 0.44. That supports a large change's direction, and not its size. The other quantities are unchecked. No measured shift was compared for Ho.", "limits": "There is no silicon channel, gate metal or fixed charge, and the layer was put at the interface by hand. The potentials have no explicit long-range electrostatics. PET-MAD's energies favour large dipoles more than r²SCAN's do, so it probably exaggerates differences between layers. The slab's free faces can set its gap. The melt's height is fixed by an assumed volume for each oxide, which the added thickness mostly repeats.", "note": "This is one small glass. Its step scatters from glass to glass by 0.6 to 1.2 V, depending on the layer, so only the mean of many is a prediction. A state's shares are as our DFT code divides it among the atoms, and another division would give other shares.", "caution": "Some of these results are doubtful; see the notes after them.", "zero_of_the_shifts": "The blank only adds HfO₂ to HfO₂, which should shift nothing, yet its vacuum step lies 0.26 ± 0.05 V from that of the stack with no layer, for an unknown cause. So the zero of these shifts is unsure by about that much, and those from the blank were mostly more negative than the measured ones.", "threshold_shift_of_all_cells_V": {"mean": -0.288, "standard_error": 0.065, "cells": 128, "mean_from_the_stack_with_no_layer": -0.023}, "r2SCAN": {"vacuum_step_hafnia_less_silica_eV": -1.823, "slab_gap_eV": 4.054, "highest_filled_state_shares": {"O": 0.94, "Si": 0.0, "Hf": 0.01, "Ho": 0.05}, "lowest_empty_state_shares": {"O": 0.4, "Si": 0.0, "Hf": 0.6, "Ho": 0.0}, "threshold_shift_V": -0.121, "largest_force_left_eV_per_angstrom": 1.279, "dopants": {"Ho": {"effective_coordination_number": 5.56, "oxygen_bond_angstrom": 2.284, "share_of_its_oxygens_on_Si": 0.48, "share_of_its_oxygens_on_Hf": 0.45}}, "Si_O_Si_bridges": 44, "oxygens_on_one_Si": 9, "O_O_bonds": 0}, "structure_from_the_learned_potentials": {"cell_angstrom": [10.5, 10.5, 29.0], "elements": "O O O O O Si Si O Si Si Si Si O O O O O O Si O O O Si O Si Si O Si Si O O O O O O Si O O O O Si O O O O Si Si Si O O O Si Si Si O O O O O O O Si O O O Si O O Si Si O O Hf Hf O Hf Hf O Hf O O O O O Hf O O O O Hf O O Hf Hf Hf Hf Hf O Hf O O Hf Hf O O O O O O O O Hf O O Hf O Hf O O O O O Hf O O Hf O O O O O Hf O O O O Hf O Hf O O O Hf O O O Ho O Ho O O O Ho O O Ho Ho Ho O O Ho O O Ho", "tags": "11100010101011010011110001001100010111001110101101010011110111000111000021212112221112111112212111112221211122222222222121111112212221112112122211111111111111111111", "positions_angstrom": [[7.241, 0.484, 9.836], [1.107, 8.012, 9.24], [9.467, 6.243, 16.371], [3.056, 2.138, 5.172], [9.836, 2.84, 7.465], [6.588, 8.017, 8.422], [9.211, 5.048, 11.282], [6.633, 6.939, 7.218], [2.716, 8.258, 9.183], [5.746, 5.693, 6.73], [5.278, 3.298, 11.256], [9.728, 3.36, 5.911], [9.409, 9.603, 10.222], [5.311, 1.525, 16.901], [7.892, 8.933, 8.267], [10.022, 8.537, 12.379], [4.562, 0.267, 6.34], [6.863, 2.815, 7.405], [6.506, 6.069, 11.089], [1.506, 2.401, 12.036], [6.301, 2.071, 11.844], [6.458, 7.136, 9.814], [1.737, 2.535, 6.006], [1.404, 1.349, 7.082], [3.181, 6.99, 6.585], [0.489, 6.606, 9.732], [0.522, 5.616, 8.414], [4.098, 9.515, 7.206], [9.373, 9.918, 11.803], [2.582, 10.23, 12.464], [2.936, 9.624, 8.358], [5.341, 8.984, 8.095], [10.031, 4.957, 6.036], [9.963, 0.93, 11.906], [1.696, 6.51, 6.184], [0.211, 2.167, 11.146], [3.447, 8.414, 10.61], [0.879, 7.023, 14.081], [3.284, 7.019, 8.22], [5.412, 4.876, 8.091], [8.762, 10.113, 15.198], [0.489, 1.756, 9.598], [5.314, 4.949, 11.218], [1.871, 3.975, 6.774], [3.922, 3.128, 12.071], [6.883, 3.196, 5.81], [0.237, 7.075, 12.596], [2.613, 3.069, 13.016], [3.531, 8.483, 6.084], [2.004, 4.38, 13.711], [0.426, 2.668, 5.05], [3.743, 9.278, 11.975], [5.512, 3.273, 8.205], [0.095, 1.511, 8.038], [9.483, 6.243, 10.189], [6.736, 6.934, 12.408], [1.152, 6.593, 11.294], [9.886, 3.588, 11.142], [6.562, 4.777, 5.681], [5.292, 10.057, 11.731], [7.761, 10.152, 12.243], [8.482, 10.185, 9.053], [9.449, 0.382, 7.94], [4.343, 6.039, 6.005], [8.344, 2.953, 5.203], [6.601, 0.528, 11.366], [5.31, 2.81, 9.712], [4.084, 8.274, 13.21], [0.892, 5.282, 6.876], [4.426, 1.811, 5.963], [4.299, 2.592, 7.386], [5.72, 2.302, 5.115], [7.432, 1.815, 23.52], [0.413, 2.838, 19.776], [2.18, 0.672, 23.939], [0.517, 8.026, 19.868], [3.932, 1.822, 23.519], [7.63, 1.41, 18.181], [9.2, 0.146, 18.648], [2.176, 5.925, 23.947], [0.429, 3.075, 21.941], [9.18, 8.365, 23.888], [5.638, 6.926, 19.933], [0.502, 6.756, 18.233], [3.932, 2.935, 19.914], [5.684, 0.671, 23.942], [0.396, 4.183, 18.249], [5.698, 4.25, 20.136], [2.427, 1.668, 19.654], [7.537, 2.822, 19.799], [3.955, 6.639, 18.08], [0.427, 5.6, 22.132], [3.927, 7.075, 23.517], [2.083, 0.168, 18.332], [9.18, 9.733, 22.41], [5.574, 5.402, 18.368], [7.336, 8.004, 19.801], [5.598, 1.711, 19.796], [9.228, 5.512, 18.431], [9.114, 6.932, 19.875], [9.177, 5.923, 23.95], [0.429, 1.818, 23.52], [5.681, 9.736, 22.414], [5.654, 9.466, 20.297], [5.679, 5.927, 23.946], [2.175, 9.448, 20.267], [7.312, 9.388, 18.377], [2.163, 4.193, 20.26], [7.432, 0.35, 22.122], [5.679, 3.114, 23.894], [9.18, 3.11, 23.902], [2.179, 9.739, 22.411], [2.176, 8.366, 23.883], [0.428, 8.326, 21.93], [7.43, 7.072, 23.519], [0.428, 0.353, 22.124], [9.179, 4.482, 22.427], [7.439, 3.073, 21.941], [5.676, 8.368, 23.889], [2.191, 8.781, 15.767], [3.93, 8.327, 21.931], [7.704, 0.803, 15.067], [2.151, 5.504, 18.374], [2.266, 6.919, 19.968], [9.169, 1.694, 20.166], [5.784, 0.228, 18.441], [7.283, 6.515, 17.982], [7.434, 8.322, 21.932], [3.928, 5.6, 22.134], [3.978, 9.68, 18.316], [3.933, 0.353, 22.126], [5.679, 4.488, 22.424], [2.181, 3.113, 23.894], [10.248, 10.252, 14.501], [9.213, 4.233, 20.257], [5.778, 4.508, 16.439], [0.428, 7.074, 23.516], [8.535, 4.128, 15.167], [3.947, 8.14, 19.757], [9.178, 0.667, 23.94], [9.226, 9.425, 20.268], [7.431, 5.599, 22.133], [2.176, 4.486, 22.423], [3.931, 3.075, 21.937], [7.738, 3.998, 18.178], [2.063, 5.522, 16.306], [7.331, 6.056, 15.666], [0.555, 9.292, 18.285], [7.321, 2.647, 16.252], [2.444, 1.093, 16.627], [8.176, 8.599, 14.839], [0.319, 1.344, 18.368], [0.136, 8.147, 16.291], [5.535, 7.242, 15.199], [3.022, 2.078, 14.248], [0.181, 4.949, 14.93], [3.744, 2.791, 16.234], [6.291, 8.574, 13.619], [9.274, 9.921, 16.743], [3.759, 3.983, 18.196], [1.894, 0.115, 14.526], [7.652, 4.881, 11.053], [9.671, 5.762, 12.72], [3.33, 7.086, 15.096]]}, "structure_after_r2SCAN": {"cell_angstrom": [10.5, 10.5, 29.0], "elements": "O O O O O Si Si O Si Si Si Si O O O O O O Si O O O Si O Si Si O Si Si O O O O O O Si O O O O Si O O O O Si Si Si O O O Si Si Si O O O O O O O Si O O O Si O O Si Si O O Hf Hf O Hf Hf O Hf O O O O O Hf O O O O Hf O O Hf Hf Hf Hf Hf O Hf O O Hf Hf O O O O O O O O Hf O O Hf O Hf O O O O O Hf O O Hf O O O O O Hf O O O O Hf O Hf O O O Hf O O O Ho O Ho O O O Ho O O Ho Ho Ho O O Ho O O Ho", "tags": "11100010101011010011110001001100010111001110101101010011110111000111000021212112221112111112212111112221211122222222222121111112212221112112122211111111111111111111", "positions_angstrom": [[7.229, 0.51, 9.783], [1.074, 8.073, 9.142], [9.565, 6.337, 15.821], [3.056, 2.138, 5.172], [9.836, 2.84, 7.465], [6.588, 8.017, 8.422], [9.267, 5.184, 11.198], [6.633, 6.939, 7.218], [2.693, 8.252, 9.15], [5.746, 5.693, 6.73], [5.197, 3.259, 11.161], [9.728, 3.36, 5.911], [9.426, 9.65, 10.235], [5.397, 1.776, 16.471], [7.892, 8.933, 8.267], [10.133, 8.583, 12.2], [4.562, 0.267, 6.34], [6.863, 2.815, 7.405], [6.54, 6.042, 11.123], [1.309, 2.047, 12.168], [6.151, 2.034, 11.855], [6.456, 7.15, 9.866], [1.737, 2.535, 6.006], [1.404, 1.349, 7.082], [3.181, 6.99, 6.585], [0.466, 6.672, 9.649], [0.522, 5.616, 8.414], [4.098, 9.515, 7.206], [9.4, 10.055, 11.826], [2.656, 10.228, 12.306], [2.936, 9.624, 8.358], [5.341, 8.984, 8.095], [10.031, 4.957, 6.036], [9.47, 1.248, 11.569], [1.696, 6.51, 6.184], [0.114, 2.263, 11.033], [3.442, 8.334, 10.567], [1.03, 7.096, 13.91], [3.284, 7.019, 8.22], [5.412, 4.876, 8.091], [8.79, 10.235, 14.66], [0.59, 1.828, 9.547], [5.374, 4.885, 11.313], [1.871, 3.975, 6.774], [3.624, 3.143, 11.431], [6.883, 3.196, 5.81], [0.327, 7.155, 12.453], [2.52, 3.115, 12.602], [3.531, 8.483, 6.084], [1.839, 4.456, 13.095], [0.426, 2.668, 5.05], [3.796, 9.243, 11.868], [5.512, 3.273, 8.205], [0.095, 1.511, 8.038], [9.443, 6.406, 10.113], [6.808, 6.811, 12.527], [1.189, 6.593, 11.154], [10.104, 3.818, 10.998], [6.562, 4.777, 5.681], [5.298, 10.023, 11.59], [7.712, 10.103, 12.164], [8.491, 10.186, 9.059], [9.449, 0.382, 7.94], [4.343, 6.039, 6.005], [8.344, 2.953, 5.203], [6.586, 0.532, 11.292], [5.462, 2.766, 9.674], [4.172, 8.282, 13.114], [0.892, 5.282, 6.876], [4.426, 1.811, 5.963], [4.299, 2.592, 7.386], [5.72, 2.302, 5.115], [7.641, 1.876, 22.866], [0.612, 2.926, 19.124], [2.388, 0.733, 23.285], [0.737, 8.092, 19.229], [4.14, 1.883, 22.866], [7.824, 1.558, 17.569], [9.396, 0.279, 18.085], [2.385, 5.987, 23.293], [0.638, 3.136, 21.287], [9.388, 8.426, 23.235], [5.812, 7.008, 19.255], [0.767, 6.841, 17.548], [4.184, 2.944, 19.27], [5.893, 0.733, 23.289], [0.575, 4.269, 17.56], [5.938, 4.329, 19.54], [2.727, 1.695, 18.912], [7.714, 2.923, 19.187], [4.077, 6.82, 17.389], [0.636, 5.662, 21.479], [4.136, 7.137, 22.863], [2.262, 0.203, 17.572], [9.389, 9.794, 21.756], [5.827, 5.517, 17.763], [7.552, 8.106, 19.116], [5.846, 1.756, 19.248], [9.389, 5.612, 17.794], [9.354, 7.024, 19.22], [9.386, 5.985, 23.296], [0.638, 1.879, 22.866], [5.89, 9.798, 21.76], [5.862, 9.53, 19.62], [5.888, 5.989, 23.292], [2.384, 9.505, 19.582], [7.564, 9.521, 17.71], [2.334, 4.226, 19.598], [7.641, 0.411, 21.468], [5.888, 3.175, 23.24], [9.389, 3.171, 23.248], [2.387, 9.8, 21.757], [2.385, 8.428, 23.229], [0.637, 8.388, 21.276], [7.639, 7.134, 22.865], [0.637, 0.415, 21.47], [9.388, 4.544, 21.774], [7.648, 3.134, 21.287], [5.884, 8.429, 23.235], [2.208, 9.136, 15.468], [4.139, 8.389, 21.277], [7.65, 0.852, 14.619], [2.366, 5.539, 17.846], [2.484, 6.967, 19.384], [9.363, 1.78, 19.558], [5.987, 0.344, 17.81], [7.515, 6.665, 17.409], [7.643, 8.383, 21.279], [4.137, 5.661, 21.48], [4.194, 9.784, 17.636], [4.142, 0.415, 21.473], [5.888, 4.549, 21.771], [2.39, 3.174, 23.24], [10.122, 10.396, 13.644], [9.42, 4.301, 19.583], [5.952, 4.631, 15.741], [0.636, 7.136, 22.862], [8.765, 4.138, 14.754], [4.138, 8.251, 19.105], [9.387, 0.728, 23.286], [9.382, 9.491, 19.653], [7.64, 5.661, 21.479], [2.385, 4.547, 21.769], [4.14, 3.136, 21.284], [7.77, 4.174, 17.596], [2.485, 5.32, 15.765], [7.528, 6.117, 14.933], [0.632, 9.388, 17.711], [7.388, 2.79, 15.723], [2.523, 1.409, 16.043], [8.321, 8.645, 14.527], [0.533, 1.43, 17.788], [0.163, 8.273, 15.748], [5.724, 7.511, 15.128], [3.24, 2.329, 13.804], [0.393, 4.941, 14.629], [3.893, 3.146, 15.701], [6.326, 8.69, 13.44], [9.599, 10.26, 16.07], [4.063, 4.186, 17.691], [1.847, 0.436, 14.126], [7.716, 4.896, 11.009], [9.696, 5.907, 12.637], [3.581, 7.338, 15.125]]}, "notes_on_the_results": {"known_limit": "Where our DFT code holds a lanthanide's 4f shell in the core, it uses pslibrary's PAW files with an added f projector. That projector was set by agreement with VASP, so a repeat in VASP isn't wholly independent. "}, "run_times": ["melt and quench of 2 cells with the learned potential PET-MAD, 64 runs (164 atoms): 2,412 to 5,199 s each on 4 vCPUs (AMD EPYC, Intel Xeon).", "r²SCAN relaxation in our DFT code, 128 runs (164 atoms): 117 to 1,041 s each on 16 vCPUs (AMD EPYC, Intel Xeon).", "HSE06 single point in our DFT code, 4 runs (164 atoms): 493 to 879 s each on 16 vCPUs (AMD EPYC, Intel Xeon)."]}